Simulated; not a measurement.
{"formula": "Mo4O11", "space_group": "P1", "property": "electric field gradients and quadrupole couplings", "method": {"name": "r²SCAN+U (U = 2.7 eV on Mo)", "program": "dft", "known_error": "In our tests on 74 crystals, none a known magnet or with a U, 83 quadrupole couplings lay typically 10% from the measured ones, but small ones can be far off, and in four salts with nearly degenerate d orbitals Fe's Mössbauer splittings were mostly 1.6 to 3 times too large."}, "notes": ["The gradients are for atoms at rest. Vzz is the tensor's principal value of largest size. A coupling is the size of eQVzz/h, for the isotope's tabulated quadrupole moment Q (Stone, IAEA, INDC(NDS)-0833, 2021). A site's number counts its element's sites in the structure's order.", "The gradients are those of the magnetic state, whose order, uneven filling of the orbitals or slight distortion can give a site a gradient or an asymmetry that the structure's symmetry forbids. Where it makes a site's atoms differ, the largest is given. An NQR line leaves out the hyperfine field of that order, which would split it.", "The remaining notes are on the crystal's structure and ground state.", "The gap in r²SCAN+U may be too narrow, but a U on Mo or W can also open a gap in a crystal that is really a metal.", "r²SCAN+U can choose the wrong magnetic order, or give one to a crystal that really has none.", "With a U, an order of the d orbitals can distort a crystal far more than it really does."], "caution": "The crystal's structure or ground state is in some doubt; see the notes after the results.", "structure": {"cell": {"a": 5.533, "b": 6.814, "c": 12.38, "alpha": 86.45, "beta": 89.72, "gamma": 89.97}, "sites": [["Mo", "1a", 0, 0, 0], ["Mo", "1a", 0.0015, 0.314, 0.239], ["Mo", "1a", 0.0042, 0.6648, 0.7669], ["Mo", "1a", 0.0079, 0.3344, 0.5328], ["Mo", "1a", 0.5015, 0.3453, 0.8849], ["Mo", "1a", 0.5056, 0.6614, 0.1246], ["Mo", "1a", 0.5082, 0.0005, 0.657], ["Mo", "1a", 0.5137, 0.6814, 0.4186], ["O", "1a", 0.0014, 0.8345, 0.8954], ["O", "1a", 0.0065, 0.1137, 0.1556], ["O", "1a", 0.0081, 0.2265, 0.3775], ["O", "1a", 0.009, 0.4999, 0.6365], ["O", "1a", 0.245, 0.1522, 0.9591], ["O", "1a", 0.249, 0.1804, 0.5743], ["O", "1a", 0.2538, 0.4628, 0.2081], ["O", "1a", 0.2574, 0.4891, 0.8332], ["O", "1a", 0.2631, 0.8107, 0.0831], ["O", "1a", 0.2643, 0.5296, 0.4487], ["O", "1a", 0.269, 0.8431, 0.7014], ["O", "1a", 0.5054, 0.769, 0.2799], ["O", "1a", 0.5059, 0.8801, 0.5032], ["O", "1a", 0.5086, 0.1673, 0.7634], ["O", "1a", 0.5118, 0.496, 0.0195], ["O", "1a", 0.7386, 0.4525, 0.2123], ["O", "1a", 0.7522, 0.152, 0.9613], ["O", "1a", 0.7528, 0.4917, 0.8297], ["O", "1a", 0.753, 0.8469, 0.6974], ["O", "1a", 0.7544, 0.1906, 0.5715], ["O", "1a", 0.7588, 0.8066, 0.0875], ["O", "1a", 0.7783, 0.5447, 0.4451]], "relaxed_in": "r²SCAN+U (U = 2.7 eV on Mo)", "starting_structure": "a calculated one from the Open Quantum Materials Database"}, "values": {"sites": {"Mo1": {"Vzz_1e21_V_per_m2": 7.13, "asymmetry": 0.35, "isotope": "95Mo", "quadrupole_coupling_size_MHz": 3.79, "highest_NQR_line_MHz": 1.11}, "Mo2": {"Vzz_1e21_V_per_m2": -2.39, "asymmetry": 0.74, "isotope": "95Mo", "quadrupole_coupling_size_MHz": 1.27, "highest_NQR_line_MHz": 0.351}, "Mo3": {"Vzz_1e21_V_per_m2": -5.24, "asymmetry": 0.59, "isotope": "95Mo", "quadrupole_coupling_size_MHz": 2.79, "highest_NQR_line_MHz": 0.789}, "Mo4": {"Vzz_1e21_V_per_m2": 6.14, "asymmetry": 0.6, "isotope": "95Mo", "quadrupole_coupling_size_MHz": 3.27, "highest_NQR_line_MHz": 0.925}, "Mo5": {"Vzz_1e21_V_per_m2": -7.71, "asymmetry": 0.37, "isotope": "95Mo", "quadrupole_coupling_size_MHz": 4.1, "highest_NQR_line_MHz": 1.2}, "Mo6": {"Vzz_1e21_V_per_m2": 6.09, "asymmetry": 0.24, "isotope": "95Mo", "quadrupole_coupling_size_MHz": 3.24, "highest_NQR_line_MHz": 0.961}, "Mo7": {"Vzz_1e21_V_per_m2": 5.62, "asymmetry": 0.51, "isotope": "95Mo", "quadrupole_coupling_size_MHz": 2.99, "highest_NQR_line_MHz": 0.857}, "Mo8": {"Vzz_1e21_V_per_m2": -2.89, "asymmetry": 0.59, "isotope": "95Mo", "quadrupole_coupling_size_MHz": 1.54, "highest_NQR_line_MHz": 0.435}, "O1": {"Vzz_1e21_V_per_m2": 3.12, "asymmetry": 0.49, "Vzz_axis": "at 19° to its shortest bond (to Mo)", "isotope": "17O", "quadrupole_coupling_size_MHz": 1.93, "highest_NQR_line_MHz": 0.556}, "O2": {"Vzz_1e21_V_per_m2": 4.4, "asymmetry": 0.1, "Vzz_axis": "towards a neighbouring Mo", "isotope": "17O", "quadrupole_coupling_size_MHz": 2.73, "highest_NQR_line_MHz": 0.816}, "O3": {"Vzz_1e21_V_per_m2": 4.36, "asymmetry": 0.28, "Vzz_axis": "along c", "isotope": "17O", "quadrupole_coupling_size_MHz": 2.7, "highest_NQR_line_MHz": 0.798}, "O4": {"Vzz_1e21_V_per_m2": 3.45, "asymmetry": 0.22, "Vzz_axis": "at 18° to its shortest bond (to Mo)", "isotope": "17O", "quadrupole_coupling_size_MHz": 2.14, "highest_NQR_line_MHz": 0.635}, "O5": {"Vzz_1e21_V_per_m2": 2.75, "asymmetry": 0.52, "Vzz_axis": "at 20° to its shortest bond (to Mo)", "isotope": "17O", "quadrupole_coupling_size_MHz": 1.7, "highest_NQR_line_MHz": 0.487}, "O6": {"Vzz_1e21_V_per_m2": 3.1, "asymmetry": 0.48, "Vzz_axis": "at 13° to its shortest bond (to Mo)", "isotope": "17O", "quadrupole_coupling_size_MHz": 1.92, "highest_NQR_line_MHz": 0.553}, "O7": {"Vzz_1e21_V_per_m2": 4.12, "asymmetry": 0.11, "Vzz_axis": "towards a neighbouring Mo", "isotope": "17O", "quadrupole_coupling_size_MHz": 2.55, "highest_NQR_line_MHz": 0.764}, "O8": {"Vzz_1e21_V_per_m2": -2.69, "asymmetry": 0.16, "Vzz_axis": "at 78° to its shortest bond (to Mo)", "isotope": "17O", "quadrupole_coupling_size_MHz": 1.67, "highest_NQR_line_MHz": 0.498}, "O9": {"Vzz_1e21_V_per_m2": 2.81, "asymmetry": 0.52, "Vzz_axis": "at 16° to its shortest bond (to Mo)", "isotope": "17O", "quadrupole_coupling_size_MHz": 1.74, "highest_NQR_line_MHz": 0.498}, "O10": {"Vzz_1e21_V_per_m2": 4.0, "asymmetry": 0.15, "Vzz_axis": "towards a neighbouring Mo", "isotope": "17O", "quadrupole_coupling_size_MHz": 2.48, "highest_NQR_line_MHz": 0.74}, "O11": {"Vzz_1e21_V_per_m2": 2.46, "asymmetry": 0.62, "Vzz_axis": "at 19° to its shortest bond (to Mo)", "isotope": "17O", "quadrupole_coupling_size_MHz": 1.52, "highest_NQR_line_MHz": 0.428}, "O12": {"Vzz_1e21_V_per_m2": 4.51, "asymmetry": 0.28, "Vzz_axis": "along c", "isotope": "17O", "quadrupole_coupling_size_MHz": 2.79, "highest_NQR_line_MHz": 0.825}, "O13": {"Vzz_1e21_V_per_m2": 4.46, "asymmetry": 0.08, "Vzz_axis": "towards a neighbouring Mo", "isotope": "17O", "quadrupole_coupling_size_MHz": 2.76, "highest_NQR_line_MHz": 0.827}, "O14": {"Vzz_1e21_V_per_m2": 3.96, "asymmetry": 0.32, "Vzz_axis": "towards a neighbouring Mo", "isotope": "17O", "quadrupole_coupling_size_MHz": 2.45, "highest_NQR_line_MHz": 0.721}, "O15": {"Vzz_1e21_V_per_m2": 4.12, "asymmetry": 0.35, "Vzz_axis": "at 15° to its shortest bond (to Mo)", "isotope": "17O", "quadrupole_coupling_size_MHz": 2.55, "highest_NQR_line_MHz": 0.748}, "O16": {"Vzz_1e21_V_per_m2": 4.09, "asymmetry": 0.18, "Vzz_axis": "towards a neighbouring Mo", "isotope": "17O", "quadrupole_coupling_size_MHz": 2.53, "highest_NQR_line_MHz": 0.754}, "O17": {"Vzz_1e21_V_per_m2": 2.87, "asymmetry": 0.51, "Vzz_axis": "at 14° to its shortest bond (to Mo)", "isotope": "17O", "quadrupole_coupling_size_MHz": 1.77, "highest_NQR_line_MHz": 0.508}, "O18": {"Vzz_1e21_V_per_m2": 3.6, "asymmetry": 0.47, "Vzz_axis": "towards a neighbouring Mo", "isotope": "17O", "quadrupole_coupling_size_MHz": 2.23, "highest_NQR_line_MHz": 0.643}, "O19": {"Vzz_1e21_V_per_m2": 2.63, "asymmetry": 0.65, "Vzz_axis": "at 21° to its shortest bond (to Mo)", "isotope": "17O", "quadrupole_coupling_size_MHz": 1.63, "highest_NQR_line_MHz": 0.456}, "O20": {"Vzz_1e21_V_per_m2": 3.1, "asymmetry": 0.49, "Vzz_axis": "at 15° to its shortest bond (to Mo)", "isotope": "17O", "quadrupole_coupling_size_MHz": 1.92, "highest_NQR_line_MHz": 0.551}, "O21": {"Vzz_1e21_V_per_m2": 3.33, "asymmetry": 0.43, "Vzz_axis": "at 15° to its shortest bond (to Mo)", "isotope": "17O", "quadrupole_coupling_size_MHz": 2.06, "highest_NQR_line_MHz": 0.598}, "O22": {"Vzz_1e21_V_per_m2": 4.11, "asymmetry": 0.2, "Vzz_axis": "towards a neighbouring Mo", "isotope": "17O", "quadrupole_coupling_size_MHz": 2.54, "highest_NQR_line_MHz": 0.757}}}, "ground_state": {"method": "r²SCAN+U", "program": "dft", "energy_above_hull_meV_per_atom": 4, "magnetic_order": "antiferromagnetic"}, "notes_on_the_results": {"notes": ["By Löwdin's projections, O12's p orbital along the axis of Vzz holds 1.54 electrons, and the two across it 1.66 each on average; O13's p orbital along the axis of Vzz holds 1.52 electrons, and the two across it 1.66 each on average; O2's p orbital along the axis of Vzz holds 1.52 electrons, and the two across it 1.66 each on average. These counts move charge from anions to cations, so they compare only between sites with like neighbours, and to about 0.03 electron. In our tests an imbalance of under 0.2 electron followed the gradient poorly.", "The remaining notes are on the crystal's structure and ground state.", "The crystal's relaxation began in space group P2_1 with 30 atoms in the primitive cell, and didn't keep that symmetry.", "The electrons with a U may settle in several states, and this is the lowest that a search found in this cell."]}, "run_times": {"this_property": ["r²SCAN+U single point with electric field gradients (60 atoms, 60 k-points, spin-polarised): 15 min on 16 vCPUs (Intel Xeon).", "r²SCAN+U single point (60 atoms, 60 k-points, spin-polarised): 21 min on 16 vCPUs (Intel Xeon).", "Together these used 9.6 vCPU-hours."]}}